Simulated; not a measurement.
{"reaction": "[Y(C₃H₃O₄)(H₂O)₇]²⁺ ⇌ [Y(C₃H₂O₄)(H₂O)₅]⁺ + 2 H₂O + H⁺", "what": "Loss of a proton from Y(III) with 1 × malonate, at a net charge of +2", "ligand": {"name": "malonate", "as_a_neutral_molecule": "C₃H₄O₄", "SMILES_without_its_movable_protons,_and_with_its_donors_numbered": "[O-:1]C(=[O:2])CC([O-:3])=[O:4]"}, "about": "An equilibrium in water at 25 °C and infinite dilution, of the sort that decides what wet etches, cleans and polishes dissolve and keep in solution. A complex here has one central atom, and is given in its lowest form found, with whatever number of bound waters that has. Ions and ligands are crossed to fill series, so many of these species would really precipitate, polymerise or react further, or form too slowly to be seen, and none of that is considered.", "series": ["Loss of a proton from M(III) with 1 × malonate, at a net charge of +2", "Loss of a proton from Y(III) with 1 × L, at a net charge of +2", "Loss of a proton from Y(III) with n × malonate, at a net charge of +4 − 2n", "Loss of a proton from Y(III) with 1 × malonate, at a net charge of q"], "method": {"solvent": "There are two models of the water, both inside a continuum. The fuller one gives each solute 12 explicit outer waters, beyond any that are bound to its centre. The other has no outer waters. The continuum has no hydrogen bonds, and hydrates small or highly charged ions too weakly, so without outer waters a reaction that neutralises charge is often too favourable by many powers of ten.", "structures": "The learned potential OrbMol-v2, with a cheap continuum and corrections from DFT, searched the number of bound waters, the donors, the protons' places, the shape and the conformation. The lowest forms were then relaxed in B3LYP-D4 by PySCF, in C-PCM water with SMD's radii, with def2-SVP on H to F, def2-TZVP on heavier atoms (less the main groups' f functions), and diffuse functions on N, chalcogens and halogens. They were ranked by their free energy in ωB97M-V, the main method, less 8 kJ/mol for each bound water, which is our estimate of its gain from outer waters. The lowest was given outer waters, as were any close second and any likely form with one or two more bound waters, which may last only among outer ones. The lowest of those was then taken, by that method and the potential's vibrations, or by DFT's own where those were in doubt. It's used in every method. The model with no outer waters uses the form from which that cluster was begun, which needn't be its own lowest. Except under its clusters, a species is described below as it is with no outer waters.", "outer_waters": "The learned potential searched about 250 arrangements of the outer waters on that form, and B3LYP-D4 relaxed the whole of the likeliest cluster in which the solute keeps its protons and ligands. Its vibrations are from one-sided differences of DFT's forces, less the potential's estimate of their anharmonic error. A solute X has the chemical potential of X(H₂O)₁₂, less that of (H₂O)₁₂ at a twelfth of the liquid's concentration. One minimum so stands for the liquid's many arrangements. Bound waters may come off as it relaxes, which leaves more than 12 outer ones, and those further ones are subtracted at water's own chemical potential. The solute's conformation isn't searched again among the waters, so it may keep an inner hydrogen bond that they would really open. A free ligand, or an ion with only water's ligands, usually has the mean of two or three independent searches. Any CCSD(T) value with outer waters is ωB97M-V's, plus what CCSD(T) changes in the reaction without them, in which each proton is for this counted as H₃O⁺ less H₂O. There is none if a species has another form among the waters.", "free_energies": "All methods share the terms for nuclear motion: a rigid rotor with B3LYP-D4's unscaled harmonic vibrations, from differences of its forces, with Grimme's free-rotor entropy for modes under about 100 cm⁻¹. Small imaginary wavenumbers, which waters' nearly free turns often give, count as real. The terms include the spin's multiplicity and the symmetry number, which for a complex and its clusters is that of its donors on the nearest ideal polyhedron, halved if it's chiral and its ligand isn't. A linear complex has the whole molecule's, if that is larger. Other forms, conformers and orbital degeneracy aren't counted. Solutes are at 1 mol/L, and water is the pure liquid.", "energies": "Final energies are single points by PySCF, in the def2-TZVPD basis with density fitting, in SMD's continuum of water at 25 °C, with SMD18's radii for Br and I and at least 2 Å for each metal. Elements past Kr have def2's scalar-relativistic core potentials, and there is no other relativity, no spin–orbit coupling and no counterpoise correction. The second continuum is C-PCM, with 1.2 times the van der Waals radii (1.32 Å for H, and at least 2.4 Å for metals) and no surface tensions. The values in a vacuum are on the same structures. There most ions with two or more negative charges don't bind their last electrons, which only the basis holds in.", "water": "With outer waters, a water molecule's chemical potential is the step from (H₂O)₁₂ to (H₂O)₁₃, by the means of about 16 searches of each. Without them, it's that of one molecule in the continuum, at 55.34 mol/L.", "protons": "With outer waters, the proton's chemical potential is calculated, as the step from (H₂O)₁₂ to H⁺(H₂O)₁₂. Without them it isn't calculated: its hydration free energy is −1112.5 kJ/mol, which Tissandier and colleagues derived from measurements (as given by Kelly, Cramer and Truhlar, J. Phys. Chem. B 111, 408).", "properties": "Charges, spins and Wiberg's bond orders are of ωB97M-V's orbitals in SMD, in intrinsic atomic orbitals that are built on the free atoms' Hartree–Fock orbitals. The frontier levels are that calculation's too, where the lowest empty one is often a diffuse state, and the dipole is about the centre of mass.", "tests": "Of 464 species that were searched again with twice the starts, 13 came out over 14 kJ/mol lower with outer waters, which is 2.5 powers of ten in a constant, and 13 as much higher. The largest fall was 25 kJ/mol. Of 925 searches of outer waters on ions that had several, 1 ended over 25 kJ/mol above their middle one, or the lower of two. Such a stray is left out, but wouldn't be noticed in a complex with a ligand, which nearly always has only one. In 189 reactions with no outer waters, ωB97M-V/def2-QZVPPD was 2.9 kJ/mol from the main method on average (4.2% of their free energies' mean size). In 189 reactions with no outer waters, ωB97M-V by Psi4 was 0.9 kJ/mol from the main method on average (1.3% of their free energies' mean size).", "runs": "The runs below include those on rival forms, whose warnings needn't apply to the forms that are used."}, "results": [{"model": "with 12 outer waters", "equation": "[Y(C₃H₃O₄)(H₂O)₇]²⁺ ⇌ [Y(C₃H₂O₄)(H₂O)₅]⁺ + 2 H₂O + H⁺", "known_error": "Against 183 pKa values of complexes and oxoacids that were measured, or follow from measured constants, ωB97M-V's values with 12 outer waters were 1.6 powers of ten off on average (26% of their mean size), with a mean error of −0.3. The other methods' average misses were: PBE0-D3(BJ) 2.2, r²SCAN-D4 2.6, CCSD(T) 2.1 (on 81). Between like-charged cases that differ only in the ion or the ligand, the 1548 changes were off by 55% of their measured mean size, and 90% of the 1221 of a power of ten or more had the right sign. Within one oxidation state, the 563 changes were off by 80% of their measured mean size, and 85% of the 362 of a power of ten or more had the right sign. The check of ωB97M-V, whose marks were 2 powers of ten, 50% and 85%, was missed. For the 27 with this case's charges, the mean error was −0.4, with a standard deviation of 1.6. Too few have this ion or this ligand to give an error for those.", "scatter": "Independent searches of one solute's outer waters scatter by about 6 kJ/mol, which here is a standard deviation of about 1.4 in the value.", "pKa": {"ωB97M-V": 0.9, "PBE0-D3(BJ)": -2.5, "r²SCAN-D4": -1.3}, "agreement": "The 3 methods differ in sign, and span 3.4. They share the structures and the model of the water, whose errors aren't in that spread."}, {"model": "with no outer waters", "equation": "[Y(C₃H₃O₄)(H₂O)₇]²⁺ ⇌ [Y(C₃H₂O₄)(H₂O)₅]⁺ + 2 H₂O + H⁺", "known_error": "Against 184 pKa values of complexes and oxoacids that were measured, or follow from measured constants, ωB97M-V's values with no outer waters were 3.7 powers of ten off on average (61% of their mean size), with a mean error of −1.6. The other methods' average misses were: PBE0-D3(BJ) 3.7, r²SCAN-D4 3.6, LC-ωPBE-D3(BJ) 3.8, CCSD(T) 4.3 (on 98). Between like-charged cases that differ only in the ion or the ligand, the 1583 changes were off by 91% of their measured mean size, and 87% of the 1256 of a power of ten or more had the right sign. Within one oxidation state, the 564 changes were off by 118% of their measured mean size, and 85% of the 363 of a power of ten or more had the right sign. The check of ωB97M-V, whose marks were 2 powers of ten, 50% and 85%, was missed. For the 27 with this case's charges, the mean error was −3.1, with a standard deviation of 2.6. Too few have this ion or this ligand to give an error for those.", "pKa": {"ωB97M-V": -1.0, "PBE0-D3(BJ)": 0.4, "r²SCAN-D4": 1.1, "LC-ωPBE-D3(BJ)": -0.2}, "agreement": "The 4 methods differ in sign, and span 2.1, or 210% of ωB97M-V's value. They share the structures and the model of the water, whose errors aren't in that spread.", "in_another_continuum": {"ωB97M-V in C-PCM": 0.6}}], "free_energy's_parts_kJ_per_mol": {"ωB97M-V energy in a vacuum": 985.3, "ωB97M-V SMD solvation": 248.7, "the protons' cited hydration": -1112.5, "B3LYP-D4 nuclear motion, with spin and symmetry": -127.1, "total with no outer waters": -5.6, "ωB97M-V change to the model with outer waters": 10.7, "total with 12 outer waters": 5.1}, "species": [{"species": "[Y(C₃H₃O₄)(H₂O)₇]²⁺", "spin": "singlet", "coordination_number": 8, "shape": "square antiprismatic", "bonds_to_the_centre": [{"donor": "carboxyl O of C₃H₃O₄", "B3LYP-D4_lengths_Å": [2.306], "ωB97M-V_bond_orders": [0.41]}, {"donor": "H₂O", "B3LYP-D4_lengths_Å": [2.386, 2.404, 2.407, 2.417, 2.425, 2.426, 2.426], "ωB97M-V_bond_orders": [0.33, 0.32, 0.31, 0.31, 0.3, 0.3, 0.3]}], "ωB97M-V_charges_e": {"Y": 1.47, "C₃H₃O₄": -0.56, "H₂O, on average": 0.16}, "the_ligands'_movable_protons_are_on": {"carboxyl O": 1}, "most_positive_proton": {"on": "O", "ωB97M-V_charge_e": 0.435, "B3LYP-D4_bond_length_Å": 0.978}, "ωB97M-V_levels_eV": {"highest filled": -10.588, "lowest empty": 0.372}, "ωB97M-V_dipole_D": 16.56, "ωB97M-V_SMD_solvation_energy_kJ_per_mol": -894.0, "B3LYP-D4_zero_point_energy_kJ_per_mol": 622.0, "symmetry_number": 1, "searched": {"relaxations by the learned potential": 220, "constitutions ranked by DFT": 32, "forms that DFT began to relax": 9}, "other_forms": [{"form": "[Y(C₃H₃O₄)(H₂O)₈]²⁺", "spin": "singlet", "shape": "tricapped trigonal prismatic", "donors": {"carboxyl O of C₃H₃O₄": 1, "H₂O": 8}, "the_ligands'_movable_protons_are_on": {"carboxyl O": 1}, "free_energy_above_it_with_no_outer_waters_kJ_per_mol": {"ωB97M-V": 19.9, "PBE0-D3(BJ)": 25.9, "r²SCAN-D4": 18.6, "LC-ωPBE-D3(BJ)": 27.8}}, {"form": "[Y(C₃H₃O₄)(H₂O)₆]²⁺", "spin": "singlet", "shape": "capped octahedral", "donors": {"carboxyl O of C₃H₃O₄": 1, "H₂O": 6}, "the_ligands'_movable_protons_are_on": {"carboxyl O": 1}, "free_energy_above_it_with_no_outer_waters_kJ_per_mol": {"ωB97M-V": 12.1, "PBE0-D3(BJ)": 4.8, "r²SCAN-D4": 12.7, "LC-ωPBE-D3(BJ)": 4.7}}], "B3LYP-D4_harmonic_wavenumbers_cm⁻¹": "68i 28 37 43 58 64 73 78 86 100 106 114 118 130 134 137 155 159 171 172 196 205 225 228 236 242 256 270 272 287 289 296 303 311 319 332 338 345 404 420 439 468 476 480 488 526 553 557 604 641 647 666 773 790 886 925 964 984 1172 1196 1277 1374 1406 1441 1568 1570 1573 1575 1577 1589 1606 1661 1722 3071 3125 3168 3491 3680 3702 3753 3755 3756 3757 3805 3807 3812 3830 3831 3834 3835", "B3LYP-D4_atoms_Å": "Y 0.000 0.000 0.000; O 2.163 0.448 0.664; C 3.214 0.787 0.029; O 3.614 0.232 -1.018; C 4.013 1.943 0.617; C 3.176 3.167 0.894; O 3.742 3.982 1.774; O 2.107 3.429 0.360; H 4.823 2.246 -0.065; H 4.484 1.615 1.557; O 0.506 1.925 -1.349; O -0.871 -2.248 -0.164; O -1.356 -0.051 -2.010; O -0.328 1.989 1.350; O 1.398 -1.135 -1.565; O -2.255 0.007 0.895; O 0.312 -0.945 2.192; H 3.197 4.786 1.886; H 1.151 2.517 -0.899; H 0.872 1.744 -2.228; H -1.249 -2.652 0.634; H -0.254 -2.906 -0.524; H -2.096 -0.679 -2.027; H -1.718 0.790 -2.334; H -0.491 1.841 2.295; H 0.423 2.608 1.304; H 2.306 -0.720 -1.517; H 1.135 -1.146 -2.498; H -2.931 -0.480 0.397; H -2.653 0.867 1.104; H 0.925 -0.487 2.789; H -0.474 -1.152 2.722", "forms_compared_with_outer_waters": {"about": "Each is from its own search, and as DFT left it. Their free energies are by ωB97M-V and the learned potential's vibrations, and are unsure by about 10 kJ/mol. ", "forms": [{"form": "[Y(C₃H₃O₄)(H₂O)₇]²⁺", "spin": "singlet", "shape": "square antiprismatic", "donors": {"carboxyl O of C₃H₃O₄": 1, "H₂O": 7}, "the_ligands'_movable_protons_are_on": {"carboxyl O": 1}, "free_energy_kJ_per_mol": 0}, {"form": "[Y(C₃H₃O₄)(H₂O)₈]²⁺", "spin": "singlet", "shape": "tricapped trigonal prismatic", "donors": {"carboxyl O of C₃H₃O₄": 1, "H₂O": 8}, "the_ligands'_movable_protons_are_on": {"carboxyl O": 1}, "free_energy_kJ_per_mol": 47}]}, "its_clusters_with_outer_waters": [{"hydrogen_bonds_given_to_the_outer_waters": 11, "hydrogen_bonds_taken_from_them": 4, "ωB97M-V_charge_on_them_e": 0.58, "B3LYP-D4_bonds_to_the_centre_Å": {"carboxyl O of C₃H₃O₄": [2.339], "H₂O": [2.35, 2.369, 2.414, 2.429, 2.44, 2.463, 2.49]}, "ωB97M-V_chemical_potential_less_that_with_no_outer_waters_kJ_per_mol": -23.4}], "the_first_cluster's_B3LYP-D4_atoms_Å": "Y 0.000 0.000 0.000; O 2.162 0.353 0.818; C 3.261 0.628 0.245; O 3.725 -0.014 -0.731; C 4.061 1.800 0.800; C 3.207 2.993 1.151; O 3.616 3.655 2.207; O 2.229 3.341 0.488; H 4.807 2.131 0.060; H 4.611 1.460 1.690; O 0.841 1.827 -1.382; O -0.810 -2.204 -0.081; O -1.316 0.080 -2.081; O -0.226 2.031 1.314; O 1.432 -1.240 -1.424; O -2.391 0.255 0.647; O 0.071 -0.856 2.255; H 3.041 4.474 2.386; H 1.420 2.417 -0.850; H 1.315 1.665 -2.247; H -1.461 -2.640 0.517; H -0.800 -2.739 -0.910; H -2.198 -0.353 -1.960; H -1.520 1.015 -2.310; H -1.021 2.558 1.066; H 0.539 2.625 1.208; H 2.351 -0.881 -1.396; H 1.144 -1.373 -2.358; H -2.970 -0.218 0.000; H -2.652 1.205 0.584; H 0.579 -0.315 2.879; H -0.811 -1.000 2.676; O 1.450 -0.197 -5.769; H 0.952 0.188 -6.508; H 2.197 -0.659 -6.182; O 0.093 -1.543 -3.771; H 0.517 -1.127 -4.554; H -0.473 -0.852 -3.355; O -0.966 -3.670 -2.399; H -0.405 -4.460 -2.432; H -0.577 -3.036 -3.045; O -2.586 2.959 0.326; H -3.209 3.659 0.571; H -2.352 3.091 -0.625; O -2.702 -3.458 1.482; H -2.785 -2.719 2.132; H -2.355 -4.212 1.983; O -3.702 -1.001 -1.387; H -4.546 -0.699 -1.753; H -3.736 -1.997 -1.362; O -3.551 -3.683 -1.220; H -2.693 -3.780 -1.685; H -3.320 -3.712 -0.268; O -2.556 -1.158 2.938; H -3.022 -0.797 3.707; H -2.685 -0.518 2.194; O -1.553 2.838 -2.186; H -0.606 2.710 -1.935; H -1.561 3.451 -2.937; O 2.130 1.623 -3.697; H 1.910 0.974 -4.398; H 3.088 1.495 -3.498; O 2.229 5.797 2.776; H 1.665 5.658 3.554; H 1.613 6.044 2.067; O 4.748 1.339 -2.857; H 4.505 0.828 -2.047; H 5.317 0.747 -3.371"}, {"species": "[Y(C₃H₂O₄)(H₂O)₅]⁺", "spin": "singlet", "coordination_number": 7, "shape": "capped trigonal prismatic", "opposite_each_other": ["H₂O and H₂O"], "bonds_to_the_centre": [{"donor": "carboxyl O of C₃H₂O₄", "B3LYP-D4_lengths_Å": [2.247, 2.248], "ωB97M-V_bond_orders": [0.46, 0.46]}, {"donor": "H₂O", "B3LYP-D4_lengths_Å": [2.377, 2.379, 2.391, 2.411, 2.411], "ωB97M-V_bond_orders": [0.33, 0.33, 0.32, 0.3, 0.31]}], "ωB97M-V_charges_e": {"Y": 1.5, "C₃H₂O₄": -1.41, "H₂O, on average": 0.18}, "most_positive_proton": {"on": "O", "ωB97M-V_charge_e": 0.439, "B3LYP-D4_bond_length_Å": 0.971}, "ωB97M-V_levels_eV": {"highest filled": -9.903, "lowest empty": 0.4}, "ωB97M-V_dipole_D": 29.43, "ωB97M-V_SMD_solvation_energy_kJ_per_mol": -583.7, "B3LYP-D4_zero_point_energy_kJ_per_mol": 453.3, "symmetry_number": 0.5, "searched": {"relaxations by the learned potential": 220, "constitutions ranked by DFT": 32, "forms that DFT began to relax": 9}, "other_forms": [{"form": "[Y(C₃H₂O₄)(H₂O)₇]⁺", "spin": "singlet", "shape": "square antiprismatic", "donors": {"carboxyl O of C₃H₂O₄": 1, "H₂O": 7}, "free_energy_above_it_with_no_outer_waters_kJ_per_mol": {"ωB97M-V": 14.0, "PBE0-D3(BJ)": 18.3, "r²SCAN-D4": 7.1, "LC-ωPBE-D3(BJ)": 23.4}}, {"form": "[Y(C₃H₂O₄)(H₂O)₈]⁺", "spin": "singlet", "shape": "tricapped trigonal prismatic", "donors": {"carboxyl O of C₃H₂O₄": 1, "H₂O": 8}, "free_energy_above_it_with_no_outer_waters_kJ_per_mol": {"ωB97M-V": 29.9, "PBE0-D3(BJ)": 39.1, "r²SCAN-D4": 20.5, "LC-ωPBE-D3(BJ)": 46.9}}], "B3LYP-D4_harmonic_wavenumbers_cm⁻¹": "43i 20 42 47 53 66 81 87 93 102 113 117 125 132 137 140 146 163 198 216 223 237 249 259 267 286 299 306 309 322 324 395 443 450 450 462 466 480 565 655 710 813 956 971 974 1158 1286 1336 1402 1422 1561 1565 1565 1571 1573 1602 1624 3047 3159 3749 3751 3752 3755 3758 3828 3829 3832 3833 3836", "B3LYP-D4_atoms_Å": "Y 0.000 0.000 0.000; O 1.383 1.213 1.293; C 2.474 1.863 1.096; O 3.126 2.393 2.011; C 2.961 2.010 -0.347; C 2.979 0.724 -1.172; O 1.905 0.018 -1.193; O 4.003 0.424 -1.808; H 3.952 2.476 -0.358; H 2.252 2.695 -0.846; O 0.479 -2.328 0.026; O -0.602 -0.515 2.256; O -2.372 -0.432 -0.024; O -0.672 -0.378 -2.284; O -0.772 2.199 -0.478; H 0.887 -2.727 -0.759; H -0.186 -2.964 0.337; H 0.081 -0.419 2.939; H -1.106 -1.313 2.484; H -2.860 -0.562 0.805; H -2.771 -1.038 -0.668; H -0.001 -0.158 -2.951; H -1.510 -0.023 -2.622; H -1.359 2.362 -1.234; H -0.107 2.906 -0.498", "forms_compared_with_outer_waters": {"about": "Each is from its own search, and as DFT left it. Their free energies are by ωB97M-V and the learned potential's vibrations, and are unsure by about 10 kJ/mol. ", "forms": [{"form": "[Y(C₃H₂O₄)(H₂O)₅]⁺", "spin": "singlet", "shape": "capped trigonal prismatic", "donors": {"carboxyl O of C₃H₂O₄": 2, "H₂O": 5}, "free_energy_kJ_per_mol": 0}, {"form": "[Y(C₃H₂O₄)(H₂O)₈]⁺", "spin": "singlet", "shape": "tricapped trigonal prismatic", "donors": {"carboxyl O of C₃H₂O₄": 1, "H₂O": 8}, "free_energy_kJ_per_mol": 18}, {"form": "[Y(C₃H₂O₄)(H₂O)₇]⁺", "spin": "singlet", "shape": "square antiprismatic", "donors": {"carboxyl O of C₃H₂O₄": 1, "H₂O": 7}, "free_energy_kJ_per_mol": 20}, {"form": "[Y(C₃H₂O₄)(H₂O)₈]⁺", "spin": "singlet", "shape": "capped square antiprismatic", "donors": {"carboxyl O of C₃H₂O₄": 1, "H₂O": 8}, "free_energy_kJ_per_mol": 34}]}, "its_clusters_with_outer_waters": [{"hydrogen_bonds_given_to_the_outer_waters": 10, "hydrogen_bonds_taken_from_them": 6, "ωB97M-V_charge_on_them_e": 0.32, "B3LYP-D4_bonds_to_the_centre_Å": {"carboxyl O of C₃H₂O₄": [2.266, 2.29], "H₂O": [2.348, 2.368, 2.384, 2.397, 2.415]}, "ωB97M-V_chemical_potential_less_that_with_no_outer_waters_kJ_per_mol": -37.8}], "the_first_cluster's_B3LYP-D4_atoms_Å": "Y 0.000 0.000 0.000; O 1.378 1.361 1.175; C 2.387 2.102 0.976; O 2.766 2.958 1.816; C 3.168 1.999 -0.328; C 3.021 0.726 -1.148; O 1.841 0.258 -1.336; O 4.037 0.215 -1.657; H 4.228 2.202 -0.132; H 2.797 2.823 -0.964; O 0.433 -2.279 -0.367; O 0.276 -0.980 2.156; O -2.244 -0.445 0.713; O -1.054 -0.309 -2.151; O -0.910 2.148 -0.410; H 0.624 -2.656 -1.270; H -0.231 -2.844 0.082; H 0.122 -0.394 2.941; H -0.266 -1.779 2.286; H -2.457 0.109 1.519; H -3.029 -0.398 0.115; H -0.407 -0.273 -2.902; H -1.722 0.397 -2.325; H -1.727 2.138 -0.957; H -1.104 2.682 0.402; O -1.422 3.452 1.915; H -1.783 4.351 1.908; H -0.644 3.472 2.528; O -1.556 -3.053 1.368; H -2.228 -3.737 1.498; H -2.039 -2.223 1.151; O 3.607 -2.127 -3.023; H 3.735 -1.264 -2.550; H 3.872 -1.954 -3.939; O 0.976 -0.045 -3.916; H 1.490 -0.004 -3.077; H 1.307 -0.833 -4.373; O 4.968 4.555 1.406; H 4.178 3.982 1.555; H 5.009 5.126 2.187; O -0.220 0.715 4.204; H -0.025 0.456 5.117; H 0.186 1.609 4.074; O -2.641 1.115 2.850; H -2.369 1.997 2.510; H -1.900 0.879 3.451; O 1.116 -3.222 -2.767; H 0.541 -2.842 -3.448; H 2.003 -2.800 -2.911; O 0.735 3.202 3.583; H 1.539 3.143 2.997; H 0.935 3.867 4.259; O -2.998 1.614 -2.117; H -3.389 2.085 -2.867; H -3.676 0.974 -1.793; O -4.326 -0.504 -1.059; H -5.227 -0.721 -0.777; H -3.975 -1.298 -1.538; O -2.826 -2.449 -2.226; H -2.101 -1.784 -2.270; H -3.004 -2.690 -3.147"}], "run_times": ["a search by a learned potential (OrbMol-v2, with a cheap continuum), with single points and forces by B3LYP-D4 in C-PCM water in PySCF, 2 runs (34 to 35 atoms): 963 to 1,250 s each on 16 vCPUs (AMD EPYC, Intel Xeon).", "relaxation of the likeliest forms by B3LYP-D4 in C-PCM water, in PySCF, 2 runs (34 to 35 atoms): 1,290 to 1,669 s each on 16 vCPUs (AMD EPYC, Intel Xeon).", "a search by a learned potential (OrbMol-v2, with a cheap continuum), with single points by B3LYP-D4 in C-PCM water in PySCF (3 atoms): 18 s on 8 vCPUs (AMD EPYC).", "relaxation of the likeliest forms by B3LYP-D4 in C-PCM water, in PySCF (3 atoms): 17 s on 4 vCPUs (AMD EPYC).", "vibrations by B3LYP-D4 in C-PCM water, in PySCF (3 atoms): 5 s on 4 vCPUs (AMD EPYC).", "def2-TZVPD single points in PySCF, in four functionals in SMD water, and in ωB97M-V also in C-PCM and a vacuum, 2 runs (3 to 25 atoms): 11 to 1,172 s each on 4 vCPUs (AMD EPYC).", "def2-TZVPD single points in PySCF, in four functionals in SMD water, and in ωB97M-V also in C-PCM and a vacuum, 7 runs (29 to 35 atoms): 854 to 1,264 s each on 8 vCPUs (AMD EPYC, Intel Xeon).", "vibrations by B3LYP-D4 in C-PCM water, in PySCF, 3 runs (32 to 35 atoms): 1,374 to 1,801 s each on 32 vCPUs (AMD EPYC).", "vibrations by B3LYP-D4 in C-PCM water, in PySCF, 3 runs (25 to 31 atoms): 1,163 to 2,273 s each on 16 vCPUs (AMD EPYC, Intel Xeon).", "a search of outer waters by a learned potential (OrbMol-v2, with a cheap continuum), 6 runs (61 to 71 atoms): 970 to 2,992 s each on 32 vCPUs (AMD EPYC, Intel Xeon).", "relaxation with outer waters by B3LYP-D4 in C-PCM water, in PySCF, 6 runs (61 to 71 atoms): 695 to 2,234 s each on 32 vCPUs (AMD EPYC, Intel Xeon).", "def2-TZVPD single points in PySCF, in three functionals in SMD water, 3 runs (61 to 68 atoms): 939 to 2,731 s each on 32 vCPUs (AMD EPYC).", "def2-TZVPD single points in PySCF, in three functionals in SMD water, 3 runs (70 to 71 atoms): 1,338 to 1,734 s each on 60 vCPUs (AMD EPYC, Intel Xeon).", "vibrations with outer waters by B3LYP-D4 in C-PCM water, in PySCF, 7 runs (61 to 68 atoms): 2,622 to 8,265 s each on 32 vCPUs (AMD EPYC, Intel Xeon).", "a search for forms with more bound waters by a learned potential (OrbMol-v2, with a cheap continuum), with single points by B3LYP-D4 in C-PCM water in PySCF (34 atoms): 149 s on 8 vCPUs (AMD EPYC)."]}